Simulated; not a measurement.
{"formula": "CaZnO2", "space_group": "Pnma", "property": "Bader charges", "method": {"name": "r²SCAN, with Bader's analysis of the density", "program": "our DFT code", "known_error": "In our tests on over 100 crystals, our DFT code's and VASP's mean charges of an element differed by 0.01 e in the median, and by about 0.3 e at most, in perchlorates, where our DFT code's match a calculation with all the electrons."}, "notes": ["A Bader charge is not an oxidation state: in a salt it's usually smaller, and in an alloy it also counts how the atoms share the space.", "Our own script averages the atoms' charges, and gives any maximum of the density on a bond between two like atoms of a non-metal or metalloid to those atoms.", "The remaining notes are on the crystal's structure and ground state.", "The gap in r²SCAN is typically 20 to 30% too narrow, by our tests."], "structure": {"cell": {"a": 5.58, "b": 3.183, "c": 10.709}, "sites": [["Ca", "4c", 0.1255, 0.25, 0.1417], ["Zn", "4c", 0.3705, 0.25, 0.8887], ["O", "4c", 0.1081, 0.25, 0.7446], ["O", "4c", 0.2471, 0.25, 0.4803]], "relaxed_in": "r²SCAN", "starting_structure": "a calculated one from the Alexandria database"}, "values": {"mean_charges_e": {"Ca": 1.56, "Zn": 1.23, "O": -1.39}, "mean_basin_volumes_Å3": {"Ca": 11.2, "Zn": 10.0, "O": 13.2}}, "ground_state": {"method": "r²SCAN", "program": "our DFT code", "energy_above_hull_meV_per_atom": 34, "magnetic_order": "none"}, "run_times": {"this_property": ["Our DFT code, r²SCAN single point with Bader charges (16 atoms, 216 k-points): 24 s on 4 vCPUs (AMD EPYC)."]}}